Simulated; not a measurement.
{"formula": "Sc6Mg3O", "space_group": "R-3m", "property": "relaxed structure and formation energy", "method": {"name": "r²SCAN", "program": "dft", "known_error": "On alloys and other crystals with few anions or none in our tests, it missed measured formation enthalpies by 0.05 eV per atom and volumes by 1.5% on average. Its competing phases and elements may have used any of our builds. Put on one zero, their energies agreed within 0.13 meV per atom in nine of ten, but about one magnetic run in fifty ended in another state."}, "notes": ["A learned potential took the relaxation's first steps, and DFT finished it. No distortion of lower symmetry was looked for, except any that an order of spins or orbitals brings, so the crystal may be unstable against one.", "The hull is built from a list of measured and predicted phases of these elements, in the same method. Most of those were relaxed by a learned potential and then loosely by DFT, which in a few left the potential's cell as it was.", "In our tests the cohesive energies of 22 transition metals missed by 0.4 eV per atom on average, and a compound carries its elements' errors in proportion.", "The states at the Fermi level are averaged over about 0.1 eV.", "A label such as Sc1 counts that element's sites, in the structure's order.", "The formation energy is relative to hcp Sc (ferromagnetic in r²SCAN, unlike the real metal; the moments lower that metal by about 40 meV per Sc atom), hcp Mg and O₂ molecules.", "Our list of phases has no other structure of this formula, so none was compared."], "caution": "Some of these results are doubtful; see the notes after them.", "structure": {"cell": {"a": 9.685, "c": 15.794}, "sites": [["Sc", "18h", 0.1084, 0.8916, 0.4186], ["Sc", "18h", 0.1111, 0.8889, 0.0788], ["Mg", "18h", 0.1089, 0.8911, 0.7523], ["O", "3a", 0, 0, 0], ["O", "3b", 0, 0, 0.5]], "relaxed_in": "r²SCAN", "before_relaxation": {"source": "a calculated one from the Alexandria database", "space_group": "R-3m", "cell": {"a": 9.716, "c": 15.8}, "sites": [["Sc", "18h", 0.1082, 0.8918, 0.4209], ["Sc", "18h", 0.1108, 0.8892, 0.0805], ["Mg", "18h", 0.1092, 0.8908, 0.7498], ["O", "3a", 0, 0, 0], ["O", "3b", 0, 0, 0.5]]}}, "values": {"formation_energy_eV_per_atom": -0.597, "energy_above_hull_meV_per_atom": 82, "cohesive_energy_eV_per_atom": 3.81, "band_gap_eV": 0.0, "states_at_fermi_level_per_eV_per_atom": 0.85, "unenhanced_sommerfeld_coefficient_mJ_per_K2_per_mol_of_atoms": 2.01, "density_g_per_cm3": 2.79, "volume_Å3_per_atom": 21.38, "magnetic_order": "ferromagnetic", "kind_of_order_is_decided_in_this_method": false, "net_moment_μB_per_formula_unit": 4.44, "dimensions_of_bonding": 3, "is_polar": false, "nearest_neighbours_Å": {"Sc–O": 2.23, "Mg–Mg": 3.16}, "neighbours": {"Sc1": "1 O at 2.23 Å, 8 Sc at 3.15 to 3.33 Å and 4 Mg (2 at 3.26 and 2 at 3.27 Å)", "Sc2": "1 O at 2.24 Å, 7 Sc (2 at 3.11, 4 at 3.23 and 1 at 3.28 Å) and 5 Mg (1 at 3.22, 2 at 3.24 and 2 at 3.26 Å)", "Mg": "3 Mg (2 at 3.16 and 1 at 3.21 Å) and 9 Sc at 3.22 to 3.27 Å [anticuboctahedron]", "O1": "6 Sc at 2.24 Å [OSc₆ octahedron]", "O2": "6 Sc at 2.23 Å [OSc₆ octahedron]"}, "lowest_mixture_of_other_formulas": [{"formula": "Sc3MgO", "space_group": "Pm-3m", "share_of_atoms": 0.5, "formation_energy_eV_per_atom": -1.324, "structure_is_from": "OQMD"}, {"formula": "Sc4Mg3", "space_group": "I4/mmm", "share_of_atoms": 0.467, "formation_energy_eV_per_atom": -0.036, "structure_is_from": "Alexandria"}, {"formula": "Sc", "share_of_atoms": 0.033}], "energy_above_that_mixture_meV_per_atom": 82}, "notes_on_the_results": {"notes": ["The magnetic order is undecided, since the lowest states are too close to rank with confidence. DFT often gives a metal weak moments that the real one lacks, so this one's may not be real."]}, "run_times": {"relaxation_and_ground_state": ["The learned potential PET-MAD, first guess at the structure, which DFT may not use (20 atoms): 13 s on 4 vCPUs (AMD EPYC).", "r²SCAN single point, 10 runs: from 13 s (20 atoms, 80 k-points, light settings) to 2.4 min (40 atoms, 50 k-points, spin-polarised, light settings) on 4 vCPUs, summing to 11 min.", "r²SCAN single point (40 atoms, 50 k-points, spin-polarised, light settings): 6 s on one H100 GPU.", "r²SCAN relaxation, 4 runs (spin-polarised): from 34 s (20 atoms, 108 k-points, 5 steps) to 7.3 min (40 atoms, 48 k-points, 5 steps) on 16 vCPUs, summing to 11 min.", "r²SCAN single point, 2 runs (20 atoms, 80 k-points, spin-polarised, light settings): 4.7 to 9.6 min each on 4 vCPUs.", "r²SCAN single point (20 atoms, 80 k-points, spin-polarised, light settings): 8.1 min on 16 vCPUs (Intel Xeon).", "r²SCAN single point with band energies (20 atoms, 200 k-points, bands at 101 k-points, spin-polarised): 3.8 min on 4 vCPUs (Intel Xeon).", "Together these used 7.1 vCPU-hours and 6 s of an H100."]}}